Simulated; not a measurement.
{"formula": "Nb2Cr3Mn", "space_group": "P6_3/mmc", "property": "orbital make-up of the electronic states", "method": {"name": "r²SCAN, with Löwdin's projections of the states", "program": "our DFT code", "known_error": "In our tests on 61 crystals, our DFT code and VASP agreed within 0.05 eV on a centre and 1 point on a share nine times in ten, but another choice of orbitals often changes a share by 10 to 60% of itself, and typically moves a centre by 0.1 eV, or by 0.3 for an early metal's d and 0.7 for a metal's p."}, "notes": ["Our DFT code projects the states on free atoms' orbitals, made orthogonal by Löwdin's method, and our own script averages over energy, so counts and shares are approximate.", "A shell's centre is the mean energy of the middle 80% of its filled states, over all its element's atoms, and its marks are the means around their 10% and 90% points. Its count includes its share of the bonds, so a formally empty shell has one too.", "Energies are from the Fermi level, and states are counted down to −12 eV, or −17 for Nb 4d and Cr 3d. A shell may have gaps between its marks, so its centre is a mean and needn't be a level. Weight in a distant band can pull a mark far out, and the centre too.", "Densities of states are of both spins, and are converged to about 5%, except beside narrow peaks and in dips. Those at the Fermi level are averaged over about 0.1 eV, so beside a steep edge they take in its tail.", "The rest of the states lies in shells that aren't named, such as most elements' outer s, or in no orbital, as between the atoms. Most metals' empty p shells aren't projected on, so their neighbours' counts and shares take in part of that weight.", "The remaining notes are on the crystal's structure and ground state.", "r²SCAN puts the magnetic metals Cr, Fe and Co too low in energy beside many of their compounds, so one that has been made can seem unstable, most of all where that element is among its competing phases.", "r²SCAN can give a metal moments that are too large, or that the real one lacks, and can choose the wrong order."], "caution": "The crystal's structure or ground state is in some doubt; see the notes after the results.", "structure": {"cell": {"a": 4.844, "c": 8.255}, "sites": [["Nb", "4f", "1/3", "2/3", 0.0634], ["Cr", "6h", 0.8286, 0.6572, 0.25], ["Mn", "2a", 0, 0, 0]], "relaxed_in": "r²SCAN", "starting_structure": "a calculated one from the Alexandria database"}, "values": {"filled_shells": {"Nb 4d": {"electrons_per_atom": 4.2, "centre_eV": -2.18, "lower_mark_eV": -4.1, "upper_mark_eV": -0.6}, "Cr 3d": {"electrons_per_atom": 5.2, "centre_eV": -1.97, "lower_mark_eV": -3.7, "upper_mark_eV": -0.6}, "Mn 3d": {"electrons_per_atom": 5.7, "centre_eV": -2.39, "lower_mark_eV": -3.9, "upper_mark_eV": -0.6}}, "states_at_the_fermi_level_per_eV_per_atom": 0.79, "mean_states_per_eV_per_atom_in_ranges_from_the_fermi_level": {"−1.5 to 0 eV": 1.19, "−0.3 to 0 eV": 0.89, "0 to 0.3 eV": 0.86, "0 to 1.5 eV": 1.08}, "shares_at_the_fermi_level_percent": {"Cr 3d": 49, "Nb 4d": 26, "Mn 3d": 17, "the rest": 8}, "states_at_the_fermi_level_per_eV_per_atom_of_its_element": {"Nb 4d": 0.62, "Cr 3d": 0.77, "Mn 3d": 0.79}}, "ground_state": {"method": "r²SCAN", "program": "our DFT code", "energy_above_hull_meV_per_atom": 134, "magnetic_order": "antiferromagnetic"}, "notes_on_the_results": {"notes": ["Within 1.5 eV of the Fermi level the density of states, per eV and atom and averaged over about 0.1 eV, is highest (1.73) at −1.25 eV. Within 1.5 eV of the Fermi level it is lowest (0.74) at −0.50 eV.", "The remaining notes are on the crystal's structure and ground state.", "In its magnetic order, a distortion strains the crystal by up to 1.0% and shifts atoms by up to 0.04 Å, which is averaged out in the structure that is given."]}, "run_times": {"this_property": ["Our DFT code, r²SCAN single point with density of states (24 atoms, 200 k-points, 896-point k-mesh for the density of states, spin-polarised): 6.5 min on 16 vCPUs (Intel Xeon)."]}}